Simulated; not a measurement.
{"subject": "Diffusion of one Pb adatom on Pt(111)", "series": ["Adatoms on Pt(111), in which the adatom changes", "Pb adatoms on metals' close-packed faces, in which the substrate's metal changes"], "substrate": "The cell has Pt₆₄ and one adatom, in 11.10 × 11.10 Å at 60°, and is 22.3 Å high. It was cut from the fcc crystal (a = 3.926 Å in r²SCAN+rVV10), with close-packed rows along x, and its lowest 32 atoms are held. The clean slab was relaxed in each semilocal method, also from one random shake, which found nothing lower by over 0.02 eV. No other reconstruction was tried, whatever the real face does.", "method": {"r²SCAN+rVV10": "Plane-wave PAW in the DFT code, with a cutoff of 570 eV (the middle of a smooth one), 3 × 3 k-points centred on Γ, Gaussian smearing of 0.15 eV extrapolated to zero, and a dipole correction. Sites and saddles were run without spin, unless a test of each found a lower magnetic state. Each site and saddle is converged to 0.03 eV/Å on DFT's own forces, and each saddle's DFT curvature along its path is negative or nearly zero, unless a doubt says otherwise. Forces had an SCF tolerance of 1e-6 eV an atom, which is looser than the default. Each energy had the default, and the program's search for lower electronic states.", "PBEsol": "Converged in the same way at its own lattice constant (-0.2%), with a cutoff of 420 eV. Its points began at r²SCAN+rVV10's, and it had no search of its own for other sites or paths.", "RPBE": "Converged in the same way at its own lattice constant (+1.7%), with a cutoff of 420 eV. Its points began at r²SCAN+rVV10's, and it had no search of its own for other sites or paths.", "search": "The learned potential PET-MAD-S v1.6.0, corrected to this case's 9 r²SCAN+rVV10 points, proposed the structures. From 6 unlike places it found 2 sites and traced 1 path between sites, and 4 exchanges with one surface atom, of which DFT followed the lowest if it came within about 0.6 eV of the hops. Every energy here is DFT's, but which sites a saddle joins, and the stability of each point in other directions, rest on that corrected potential. An exchange that DFT didn't follow can still end far below the adatom's lowest site.", "left_out": "The energies have no zero-point or thermal part, and no spin–orbit coupling. The cell is neutral, and the surface has no defects but those named."}, "known_errors": ["Against 87 measured barriers on flat faces, mostly of metals, r²SCAN+rVV10's median error is 26% (0.08 eV), more often too high than too low, which misses our mark of 20%. Between cases that share an adatom or a substrate and differ by over 0.1 eV, it has the right order in 169 of 186 pairs, with a mean error of 47% of the mean difference. The measurements have errors too, and those of different laboratories sometimes differ severalfold. On the 67 that all three have, the median errors are 25% in r²SCAN+rVV10, 26% in PBEsol and 19% in RPBE.", "Against 26 measured adsorption energies of metal atoms, nearly all on metals, r²SCAN+rVV10's median error is 26% (0.53 eV; always guessing the measured median gives 15%), and it binds too strongly in 21. That misses our mark of 10%.", "A harder search from other starts, begun on another potential, was made for 24 random cases of this sort. It changed none of 31 barriers by over 0.03 eV, and 2 more had a value in only one of the searches. Rearranged structures are only met by chance, and it met one over 0.1 eV below the usual search's lowest in 1 of those cases. In one its lowest site was 1.6 eV (20%) higher.", "In 15 random cases on flat metals, two more layers with a finer k-mesh and more vacuum changed barriers by a mean of 0.01 eV (2% of their mean size) and at most 0.03 eV, and adsorption energies by a mean of 0.04 eV (1% or less of their mean size) and at most 0.14 eV. In 1 case the larger cell gave no barrier. In one more the two cells' lowest sites were unlike structures, 2.8 eV apart.", "In 11 random cases on flat metals, a wider cell changed barriers by a mean of 0.01 eV (3% of their mean size) and at most 0.07 eV, and adsorption energies by a mean of 0.04 eV (1% of their mean size) and at most 0.11 eV. In one more the two cells' lowest sites were unlike structures, 1.1 eV apart."], "meanings": "An adsorption energy is from the clean slab and the free atom, and is negative where the atom binds. A barrier for hopping is the highest saddle on the lowest route that was found from the adatom's lowest site to a copy of it, less that site's energy. A structure counts as rearranged, and not as a site, if an atom of the slab has left its place, or if the adatom lies over 2 Å below where it would touch the slab from above (by covalent radii).", "doubts": ["Some of these results are doubtful; see the notes after them."], "energies_eV": {"barrier for hopping, in the easiest direction": {"r²SCAN+rVV10": 0.14, "PBEsol": 0.133, "RPBE": 0.118}, "adsorption energy": {"r²SCAN+rVV10": -5.069, "PBEsol": -5.063, "RPBE": -4.196}}, "agreement_between_methods": ["The barrier for hopping spans 0.022 eV among these 3 methods, or 17% of their mean size.", "The adsorption energy spans 0.873 eV among these 3 methods, or 18% of their mean size.", "They agree on the sign of each energy that more than one of them gives."], "rates_per_second": {"about": "At 25, 100, 250 and 400 °C, for crossing one copy of that saddle from the site that its barrier counts from, by transition-state theory with no tunnelling or recrossing. Every method takes r²SCAN+rVV10's prefactors, which treat the adatom alone, on a held slab, as a quantum harmonic oscillator. The prefactors haven't been checked against measurements, and an error of 0.1 eV in a barrier changes a rate 49-fold at 25 °C and 5.6-fold at 400 °C.", "hopping, in the easiest direction": {"prefactor": "1.1e12, 1.1e12, 1.1e12, 1.1e12 (from vibrations of 1.5, 1.5 and 3.7 THz at the site, and 2.0 and 3.8 THz across the saddle)", "note": "The barrier is under 3 kT from 250 °C in PBEsol and RPBE, and from 400 °C in r²SCAN+rVV10. The motion is then no longer by separate hops, and the rate is only a scale.", "r²SCAN+rVV10": "4.8e9, 1.4e10, 5.0e10, 1.0e11", "PBEsol": "6.4e9, 1.8e10, 5.9e10, 1.1e11", "RPBE": "1.1e10, 2.9e10, 8.2e10, 1.5e11", "fastest_over_slowest": "2.4, 2, 1.6, 1.5"}}, "routes_in_r²SCAN+rVV10": {"barrier for hopping, in the easiest direction": "Routes of this height span the whole plane. On the corrected potential one of them has 2 moves, of 1.6 and 1.6 Å, and advances by (1.4, -2.4) Å."}, "sites_and_saddles_in_r²SCAN+rVV10": {"lowest site": {"place": "an hcp hollow (above an atom of the second layer)", "nearest_neighbours_A": "3 Pt at 2.74", "height_over_the_clean_slab's_outermost_atom_A": 2.24, "most_displaced_atom_of_the_slab": "Pt, by 0.08 Å", "adatom's_Bader_charge_e": 0.78, "adatom's_Hirshfeld_moment_muB": 0.0, "change_in_the_work_function_eV": -0.78, "atoms_around_the_adatom_A": "Pb 0.00 0.00 0.00; Pt 0.00 -1.65 -2.18; Pt 1.43 0.83 -2.18; Pt -1.43 0.82 -2.18; Pt 2.79 -1.61 -2.24; Pt 0.00 3.22 -2.24; Pt -2.79 -1.61 -2.24"}, "saddle of the hop": {"energy_over_the_lowest_site_eV": 0.14, "place": "a bridge", "nearest_neighbours_A": "2 Pt at 2.67", "height_over_the_clean_slab's_outermost_atom_A": 2.25, "most_displaced_atom_of_the_slab": "Pt, by 0.09 Å", "adatom's_Bader_charge_e": 0.78, "adatom's_Hirshfeld_moment_muB": 0.0, "change_in_the_work_function_eV": -0.8, "adatom's_rough_share_of_the_motion_along_the_path": 0.92, "atoms_around_the_adatom_A": "Pb 0.00 0.00 0.00; Pt -0.73 -1.27 -2.23; Pt 0.74 1.27 -2.23; Pt 2.07 -1.19 -2.17; Pt -2.08 1.20 -2.17; Pt 0.70 -3.63 -2.24; Pt 3.49 1.21 -2.25; Pt -0.70 3.63 -2.25; Pt -3.49 -1.21 -2.25"}, "other site 1": {"energy_over_the_lowest_site_eV": 0.001, "place": "an fcc hollow (above no atom of the second layer)", "nearest_neighbours_A": "3 Pt at 2.73", "height_over_the_clean_slab's_outermost_atom_A": 2.25, "most_displaced_atom_of_the_slab": "Pt, by 0.08 Å", "adatom's_Bader_charge_e": 0.77, "adatom's_Hirshfeld_moment_muB": 0.0, "change_in_the_work_function_eV": -0.77, "atoms_around_the_adatom_A": "Pb 0.00 0.00 0.00; Pt 1.42 -0.82 -2.19; Pt -1.42 -0.82 -2.19; Pt 0.00 1.64 -2.19; Pt 2.79 1.61 -2.24; Pt 0.00 -3.23 -2.24; Pt -2.80 1.61 -2.24"}}, "clean_surface": {"work_function_eV": {"r²SCAN+rVV10": 5.83, "PBEsol": 5.81, "RPBE": 5.55}, "top_layer's_d_band_centre_from_the_Fermi_level_eV": {"r²SCAN+rVV10": {"Pt": -2.36}}}, "free_atom": {"moment_muB": {"r²SCAN+rVV10": 2.0, "PBEsol": 2.0, "RPBE": 2.0}, "has_fractional_occupations_in": ["PBEsol"]}, "notes_on_the_results": {"doubts": ["For the lowest site, saddle of the hop, other site 1 and clean slab, the program warned in r²SCAN+rVV10 that it couldn't rule out a lower magnetic state."]}, "run_times": ["r²SCAN+rVV10 relaxation of a bulk metal in the DFT code (1 atoms): 10 s on 8 vCPUs (AMD EPYC).", "r²SCAN+rVV10 relaxation of a clean slab (64 atoms): 1,161 s on 16 vCPUs (AMD EPYC).", "search for sites and paths on the learned potential PET-MAD-S v1.6.0 (65 atoms): 150 s on 8 vCPUs (Intel Xeon).", "r²SCAN+rVV10 single points that steer the search in the DFT code, 2 runs (65 atoms): 11 to 21 s each on one H100.", "search for sites and paths on the learned potential PET-MAD-S v1.6.0, corrected to the DFT points so far, 2 runs (65 atoms): 162 to 192 s each on 8 vCPUs (AMD EPYC, Intel Xeon).", "r²SCAN+rVV10 points that settle a minimum, and its search for lower states, in the DFT code, 2 runs (65 atoms): 86 to 88 s each on one H100.", "r²SCAN+rVV10 points that settle a saddle, and its search for lower states, in the DFT code (65 atoms): 93 s on one H100.", "r²SCAN+rVV10 single point of a clean slab, with the search for lower states, in the DFT code (64 atoms): 1,027 s on 16 vCPUs (AMD EPYC).", "r²SCAN+rVV10 states of a free atom in the DFT code (1 atoms): 298 s on 8 vCPUs (AMD EPYC).", "r²SCAN+rVV10 single points for the adatom's vibrations in the DFT code, 2 runs (65 atoms): 28 to 34 s each on one H100.", "PBEsol relaxation of a bulk metal in the DFT code (1 atoms): 7 s on 8 vCPUs (AMD EPYC).", "PBEsol relaxation of a clean slab, 2 runs (64 atoms): 21 to 217 s each on 16 vCPUs (AMD EPYC).", "PBEsol single point of a clean slab, with the search for lower states, in the DFT code (64 atoms): 193 s on 16 vCPUs (AMD EPYC).", "PBEsol states of a free atom in the DFT code (1 atoms): 67 s on 8 vCPUs (AMD EPYC).", "PBEsol points that settle a minimum, and its search for lower states, in the DFT code, 2 runs (65 atoms): 26 to 30 s each on one H100.", "PBEsol points that settle a saddle, and its search for lower states, in the DFT code (65 atoms): 30 s on one H100.", "RPBE relaxation of a bulk metal in the DFT code (1 atoms): 8 s on 8 vCPUs (AMD EPYC).", "RPBE relaxation of a clean slab, 2 runs (64 atoms): 15 to 217 s each on 16 vCPUs (AMD EPYC).", "RPBE single point of a clean slab, with the search for lower states, in the DFT code (64 atoms): 237 s on 16 vCPUs (AMD EPYC).", "RPBE states of a free atom in the DFT code (1 atoms): 34 s on 8 vCPUs (AMD EPYC).", "RPBE points that settle a minimum, and its search for lower states, in the DFT code, 2 runs (65 atoms): 25 to 40 s each on one H100.", "RPBE points that settle a saddle, and its search for lower states, in the DFT code (65 atoms): 33 s on one H100."]}